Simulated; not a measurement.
{"step": "Ti(cyclo[CCHCHCHCH])(N(CH3)2)3* → Ti(N(CH3)2)3* + cyclo[CCHCHCHCH]*", "face": "Al₃Ti(110)", "about": "Part of a network of reactions for the thermal atomic layer deposition of Al3Ti on itself. The slab was cut from the crystal at rev-vdW-DF2's lattice (a = 3.833, c = 8.610 Å), and is 8.1 Å thick, with its lowest 57% of atoms held and Al outermost. In rev-vdW-DF2 it had the lowest surface energy of 23 endings of 9 low-index faces that aren't polar, each in its smallest cell, at chemical potentials midway between those of the film's equilibria with its two neighbouring solids. In rev-vdW-DF2's tests of this slab with Cl, CO and an adatom, a finer k-mesh than the energies' moved an energy of adsorption by up to 0.03 eV (1.9%), a wider cell (where the site was the same) by 0.007 eV (0.5%), and more held layers by 0.07 eV (4.5%), where the percentages are of those energies' mean size.", "method": "Plane-wave PAW DFT in our DFT code. rev-vdW-DF2 made the structures and vibrations, from starts that learned potentials proposed, and r²SCAN+rVV10, optB88-vdW and RPBE are single points on those structures. optB88-vdW is close kin to rev-vdW-DF2, so their agreement shows little, and RPBE has no dispersion, so it binds large fragments too weakly. A star marks what is adsorbed. Each fragment is alone in its cell on a clean face, where a film that grows is crowded and rough. Energies are electronic, with no zero-point energy unless they say so. The slab is Al88Ti24, with its lowest 64 atoms held, in a cell of 1.87 nm² by 27.5 Å, with a dipole correction. Its k-mesh is 2×2 shifted for structures and 2×2 shifted for energies, which are extrapolated from a Gaussian smearing of 0.2 eV. Each energy had a search for lower electronic states. rev-vdW-DF2's also tested for a magnet, and the other methods have spin only where it found one. Wavenumbers are with the slab held still, so by the reduced mass the stretch of a bond to one of its atoms is too low, by up to about half where that atom is much the lighter. Reactants and products are each at their lowest found, and apart, from runs that aren't among those timed here. Atoms count as bonded within 1.22 times the sum of their covalent radii plus 0.1 Å, and hollows of different stacking aren't told apart.", "search": "The learned potential PET-MAD began 32 scans, and refined the lowest, which it also tried at 24 other places. Another learned potential climbed from 32 copies of the lowest tops. DFT tried 2 of the lowest paths, and a lower one may exist. Moves between sites and conformers are taken to be faster than the step. One calculator jumped between all these structures, which is the likely cause of any warning on its trajectory's energy.", "known_errors": ["Against 15 barriers of small molecules on Ru, Rh, Ir and NiAl, derived from measurements (three are those of functionals that match molecular beams, one of them RPBE), the mean absolute error was 0.41 eV (46% of the mean size) in rev-vdW-DF2, 0.50 (55%) in r²SCAN+rVV10, 0.35 (39%) in optB88-vdW and 0.16 (18%) in RPBE. On average rev-vdW-DF2 put the 7 from the gas 0.56 eV (77%) too low, the 5 splittings on the surface 0.29 eV (31%) too low and the 3 recombinations 0.28 eV (22%) too high. In rev-vdW-DF2, 29 differences between them of over 0.2 eV (0.87 on average) were 58% off, and 86% had the right sign. So rev-vdW-DF2 missed our pass mark (0.2 eV and 25%, with differences under 50% off and 85% right in sign). RPBE met it. Trends between faces are barely tested. No measured case had a halogen, a precursor or a large ligand, or was on Mo or a silicide.", "In all 26 whole reactions that were checked against tabulated enthalpies (of metal halides, carbonyls and RuO₄), all four methods put the way from the gaseous precursor to the film too far uphill, by a mean 1.6 to 1.9 eV a molecule (47% to 57% of the mean size). Their spread doesn't show this error, and how it's shared among the steps is unknown.", "A random 162 steps were searched again on PET-MAD alone, about three times as hard and from another seed. In rev-vdW-DF2 its top was over 0.1 eV lower (about 14% of a typical barrier) in 24, and that much higher in 11. Only 10 of the lower ones were converged saddles that lead to the products, and those were at most 0.5 eV lower.", "As a test of the program alone, VASP made r²SCAN+rVV10 single points on the same structures for 1099 steps of smaller fragments without spin. Its barriers differed from our DFT code's by a mean 0.004 eV (0.6% of their mean size), and by at most 0.03."], "outcome": "The top is a saddle that was converged on DFT's forces, with a negative curvature along its mode. DFT relaxations from its two sides gave the structures before and after it. Those could stop at 0.05 eV/Å, so either may be a shelf and no true minimum.", "top_above_the_reactants_eV": {"rev-vdW-DF2": 0.55, "r²SCAN+rVV10": 0.45, "optB88-vdW": 0.56, "RPBE": 0.66, "range": "0.21 eV, 38% of their mean size (0.11 eV without RPBE)"}, "reaction_energy_eV": {"rev-vdW-DF2": -0.43, "r²SCAN+rVV10": -0.5, "optB88-vdW": -0.39, "RPBE": -0.52, "range": "0.13 eV, 28% of their mean size (0.11 eV without RPBE)", "signs": "agree"}, "rates": {"about": "By transition-state theory, at kT/h over the highest in free energy of the top and the two sides, with no tunnelling, diffusion or count of equivalent paths. Where two fragments meet, a constant is per site, and is to be multiplied by both coverages. The adsorbate's atoms vibrate harmonically on a rigid slab, with imaginary modes and those under 50 cm⁻¹ raised to that, which understates the entropy of what is loosely bound.", "°C": [200, 300, 400], "forward": {"rev-vdW-DF2_zero_point_change_to_the_top_eV": -0.02, "rev-vdW-DF2_prefactor_over_the_top_at_300_°C_per_s": "1.2e+12", "log10_rate_constant_per_s": {"rev-vdW-DF2": [6.4, 7.4, 8.1], "r²SCAN+rVV10": [7.5, 8.3, 8.8], "optB88-vdW": [6.3, 7.3, 8.0], "RPBE": [5.2, 6.4, 7.3], "range": [2.3, 1.9, 1.5], "range_without_RPBE": [1.2, 1.0, 0.8]}}, "backward": {"rev-vdW-DF2_zero_point_change_to_the_top_eV": 0.01, "rev-vdW-DF2_prefactor_over_the_top_at_300_°C_per_s": "8.4e+11", "log10_rate_constant_per_s": {"rev-vdW-DF2": [1.4, 3.2, 4.5], "r²SCAN+rVV10": [1.7, 3.5, 4.7], "optB88-vdW": [1.7, 3.5, 4.7], "RPBE": [-0.8, 1.5, 3.0], "range": [2.5, 2.0, 1.7], "range_without_RPBE": [0.3, 0.3, 0.2]}}}, "in_rev-vdW-DF2": {"apart": {"Ti(cyclo[CCHCHCHCH])(N(CH3)2)3*": "Ti to 3 Al; N to 1 Al (×2); C to 1 Al (×2)", "Ti(N(CH3)2)3*": "Ti to 4 Al and 1 Ti; N to 1 Al (×2)", "cyclo[CCHCHCHCH]*": "C to 2 Al; C to 1 Al"}, "along_the_path": {"before": {"eV_against_the_top_on_the_structures_mesh": -0.56, "parting_Ti1–C29_Å": 2.1, "bonded": "Ti to 3 Al; N to 1 Al (×2); C to 1 Al (×2)"}, "top": {"eV_against_the_top_on_the_structures_mesh": 0.0, "parting_Ti1–C29_Å": 3.17, "bonded": "Ti to 3 Al and 1 Ti; N to 1 Al (×2); C to 2 Al; C to 1 Al"}, "after": {"eV_against_the_top_on_the_structures_mesh": -0.06, "parting_Ti1–C29_Å": 3.75, "bonded": "Ti to 4 Al and 1 Ti; N to 1 Al (×2); C to 2 Al; C to 1 Al"}}, "at_the_top": {"bonds_to_the_slab_Å": {"Ti1–Al(s)": [2.85, 3.06, 3.07], "Ti1–Ti(s)": [3.2], "N6–Al(s)": [1.99], "N15–Al(s)": [1.98], "C29–Al(s)": [2.0, 2.35], "C30–Al(s)": [2.13]}, "own_bonds_Å": {"Ti1–N6": 2.18, "C2–N6": 1.48, "N6–C7": 1.47, "Ti1–N15": 2.23, "C11–N15": 1.48, "N15–C16": 1.48, "Ti1–N24": 1.91, "C20–N24": 1.44, "Ti1–C25": 2.65, "N24–C25": 1.45, "C29–C30": 1.47, "C30–C32": 1.42, "C32–C34": 1.4, "C29–C36": 1.44, "C34–C36": 1.41}, "bader_charge_e": -1.91, "bader_charges_e": {"Ti1": 1.55, "C2": 0.29, "N6": -1.33, "C7": 0.29, "C11": 0.3, "N15": -1.34, "C16": 0.29, "C20": 0.35, "N24": -1.08, "C25": 0.32, "C29": -0.93, "C30": -0.43, "C32": -0.06, "C34": -0.06, "C36": -0.1}, "work_function_eV": {"clean": 4.31, "with_it": 3.62}, "d_band_centre_of_the_bonded_atoms_when_clean_eV": 1.23, "moment_of_the_cell_μB": 0.27, "largest_move_of_a_slab_atom_Å": 0.24, "wavenumbers_cm-1": "75i 56 71 80 86 94 111 120 131 138 157 165 171 175 183 190 216 217 230 240 244 259 271 282 287 288 298 309 330 344 383 428 440 471 483 542 590 593 710 726 790 823 832 870 877 882 907 987 1008 1013 1019 1035 1047 1047 1063 1064 1082 1090 1096 1102 1120 1122 1132 1140 1187 1194 1225 1254 1298 1374 1376 1384 1393 1396 1399 1401 1406 1409 1413 1420 1422 1424 1428 1431 1435 1437 1447 1451 1464 2839 2846 2856 2879 2882 2885 2886 2898 2902 2930 2940 2950 2955 2968 2985 3005 3010 3085 3096 3097 3108 3122", "structure_Å": "Ti1 0.00 0.00 1.90; C2 -2.72 -0.98 2.93; H3 -2.51 -0.78 4.00; H4 -2.27 -1.94 2.66; H5 -3.81 -1.05 2.79; N6 -2.17 0.11 2.08; C7 -2.74 1.38 2.54; H8 -3.85 1.37 2.47; H9 -2.49 1.57 3.60; H10 -2.37 2.22 1.94; C11 2.90 0.21 2.84; H12 2.65 0.17 3.92; H13 3.93 0.60 2.74; H14 2.88 -0.82 2.45; N15 1.95 1.07 2.11; C16 2.06 2.42 2.68; H17 3.06 2.85 2.48; H18 1.31 3.11 2.25; H19 1.91 2.41 3.78; C20 0.23 -1.73 4.58; H21 -0.62 -1.78 5.28; H22 1.15 -1.68 5.19; H23 0.26 -2.66 4.00; N24 0.12 -0.58 3.71; C25 -0.06 0.64 4.47; H26 -0.96 0.58 5.13; H27 0.81 0.87 5.12; H28 -0.21 1.52 3.81; C29 0.24 -3.14 1.57; C30 1.59 -3.42 2.09; H31 2.42 -2.71 2.10; C32 1.51 -4.57 2.93; H33 2.35 -5.00 3.48; C34 0.19 -5.02 2.95; H35 -0.18 -5.89 3.48; C36 -0.58 -4.17 2.13; H37 -1.65 -4.27 1.95; Ti(s) -0.13 0.33 -1.28; Al(s) 2.25 1.12 0.15; Al(s) -2.51 -0.35 0.17; Al(s) -0.41 -2.09 0.00; Al(s) 1.83 -3.95 0.04"}}, "notes": ["Whatever has over nine atoms other than H is in a wider cell than the rest. Each energy is taken against its own cell's clean slab."], "run_times": ["a search for a fragment's poses with the learned potential PET-MAD (149 atoms): 2,281 s on 16 vCPUs (Intel Xeon).", "a search for a step's saddles with the learned potential PET-MAD (149 atoms): 3,277 s on 16 vCPUs (Intel Xeon).", "rev-vdW-DF2 search for a saddle and its ends in our DFT code, with the learned potential PET-MAD choosing the steps (149 atoms): 1,668 s on 16 vCPUs (Intel Xeon).", "rev-vdW-DF2 relaxation of a slab in our DFT code (112 atoms): 39 s on 16 vCPUs (AMD EPYC).", "rev-vdW-DF2 single point on a slab in our DFT code, with a search for lower electronic states, 3 runs (112 to 149 atoms): 21 to 278 s each on 16 vCPUs (AMD EPYC).", "r²SCAN+rVV10 single point on a slab in our DFT code, with a search for lower electronic states, 2 runs (112 to 149 atoms): 121 to 1,685 s each on 16 vCPUs (AMD EPYC, Intel Xeon).", "optB88-vdW single point on a slab in our DFT code, with a search for lower electronic states, 2 runs (112 to 149 atoms): 41 to 204 s each on 16 vCPUs (AMD EPYC).", "RPBE single point on a slab in our DFT code, with a search for lower electronic states, 2 runs (112 to 149 atoms): 27 to 248 s each on 16 vCPUs (AMD EPYC, Intel Xeon).", "searches for saddles and their ends with a learned potential, and not DFT (149 atoms): 15 s on one shared H100.", "rev-vdW-DF2 force constants of an adsorbate by finite differences in our DFT code, 7 runs (149 atoms): 658 to 3,032 s each on 16 vCPUs (AMD EPYC, Intel Xeon)."]}